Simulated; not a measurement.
{"formula": "Ba3Ca2Si2N6", "space_group": "C2/c", "property": "point defect", "of": {"defect": "Ba on Ca's site"}, "method": {"name": "r²SCAN supercell at one k-point, searched from several starting structures in PBEsol, relaxed in VASP, given its energies by single points in our DFT code, corrected for its size, and set against HSE06's band edges", "program": "VASP 6.6.1 for the supercells' structures, with our DFT code for their energies, our DFT code for the band edges and the permittivity, our DFT code for the search for higher spins, and pydefect 0.10.1 for the correction", "known_error": "This sort of defect wasn't checked systematically, but donors' levels deeper than 0.1 eV were 0.4 eV from measured ones on average, and anion vacancies' 0.6 eV, and localised holes were up to 0.8 eV too deep; formation energies were 0.5 eV off for Schottky and Frenkel pairs, nearly all in halides, and a like calculation of neutral oxygen vacancies was 0.8 eV off. All those tests but the oxygen vacancies' had VASP's energies for the supercells, and not our DFT code's. For those energies the cells weren't relaxed again in our DFT code, which would usually change the energies only slightly."}, "notes": ["Charges from +2 to −2 were calculated, in a supercell of 78 atoms whose images lie 10.1 Å apart. There, at one mean-value k-point, away from Γ, VASP relaxed 17 defect structures with PBEsol, and then, with r²SCAN, the best at each charge that the defect held. A relaxation stops, often at its first step in the second functional, once it is predicted to gain under 4 meV more in the first or 8 meV in the second, and that gain is counted. One that runs out of steps may have up to 50 meV left. The size correction (after Kumagai and Oba) uses a static permittivity of 16.4 to 19.9 by axis.", "N₂ is taken as no richer than at 1000 K and 1 bar, and all else is at 0 K.", "The remaining notes are on the crystal's structure and ground state.", "The gap in r²SCAN is typically 20 to 30% too narrow, by our tests."], "caution": "Some of these results are doubtful; see the notes after them.", "structure": {"cell": {"a": 10.06, "b": 6.833, "c": 13.288, "beta": 101.51}, "sites": [["Ba", "4e", 0, 0.0964, 0.25], ["Ba", "8f", 0.0599, 0.2373, 0.9923], ["Ca", "8f", 0.152, 0.4406, 0.7174], ["Si", "8f", 0.221, 0.3511, 0.4205], ["N", "8f", 0.0637, 0.4535, 0.3707], ["N", "8f", 0.1671, 0.1036, 0.6613], ["N", "8f", 0.2126, 0.0908, 0.4461]], "relaxed_in": "r²SCAN", "starting_structure": "a calculated one from the Materials Project"}, "values": {"host_band_gap_eV": 2.63, "stable_charges": [1, 0, -1], "transition_levels": [{"charges": "+1/0", "above_valence_band_eV": 0.11, "below_conduction_band_eV": 2.52}, {"charges": "0/-1", "above_valence_band_eV": 2.59, "below_conduction_band_eV": 0.04}], "formation_energy_with_fermi_level_at_valence_band_top_eV": {"+1": 0.22, "0": 0.33, "-1": 2.92, "-2": 5.75}, "formation_energy_with_fermi_level_in_mid_gap_eV": 0.33, "growth_for_these_energies": {"favours_the_defect": "most", "chemical_potentials_from_elements_at_0_K_eV": {"Ba": -0.39, "Ca": -1.26}, "in_equilibrium_with": ["N₂ gas at 1000 K and 1 bar", "solid Ba₁₂N₇ from our own calculations", "solid BaSiN₂ from the Materials Project"]}, "opposite_growth": {"chemical_potentials_from_elements_at_0_K_eV": {"Ba": -0.62, "Ca": -1.14}, "in_equilibrium_with": ["solid Ca₅Si₂N₆ from the Materials Project"], "adds_to_formation_energy_eV": 0.35}, "unpaired_electrons": {"+1": 1, "0": 0, "-1": 1}}, "ground_state": {"method": "r²SCAN", "program": "our DFT code", "energy_above_hull_meV_per_atom": 0, "magnetic_order": "none"}, "notes_on_the_results": {"notes": ["Aligned by the mean electrostatic potential, HSE06's valence-band top lies 0.53 eV below r²SCAN's, and its conduction-band bottom 0.14 eV above r²SCAN's, whose gap is 1.97 eV with the supercell's settings. Unless it is said below, a deep level stays put while those edges move, so its depth changes by that edge's shift.", "The formation energies and levels are from single points in our DFT code with r²SCAN, at the same k-point, on the structures that VASP relaxed: the perfect cell's and the defect's at charges of +1, 0, −1 and −2, and also as the trapped hole distorts it. The elements' energies are our DFT code's too, as the chemical potentials are. The structures, the spins and the orbitals that decide which states count are VASP's. So are r²SCAN's own gap and band edges above. Any other structure's energy is VASP's, plus the two codes' difference at the nearest of those charges.", "At the level (+1/0) the hole is localised on and around one N (one with 3 Ba, 2 Ca and 1 Si neighbours), though it is at the point of spreading. Its energy is taken from the orbital that it empties, in the distorted cell with that orbital filled, since r²SCAN would spread it out, and moves with the valence-band top from r²SCAN to HSE06. In our tests holes that spread this far over their neighbours came out 0.2 to 0.3 eV too deep in a cell of the usual size.", "At a charge of 0, it has 5 N at 2.55 to 2.86 Å, where Ca had 5 N at 2.36 to 2.79 Å. At a charge of −1, with one unpaired electron, it has 5 N at 2.58 to 2.88 Å, where Ca had 5 N at 2.36 to 2.79 Å. At a charge of +1 the defect has the localised hole. 28% of its orbital is on one N, with 27% in all on two more N nearby. The first N's bond to Si, of 1.74 Å, lengthens by 0.01 Å, its 2 bonds to Ca, of 2.38 to 2.52 Å, lengthen by between 0.01 and 0.06 Å, and its 3 bonds to Ba, of 2.69 to 2.89 Å, lengthen by between 0.01 and 0.06 Å.", "Where a closed shell's last filled and first empty orbitals lay close in energy and were at least partly localised, our DFT code relaxed it in r²SCAN both without spin and as a triplet. For the charge of −2, where they lay 0.31 eV apart, the triplet was then relaxed in VASP too, and there it lies 0.43 eV lower than the closed shell once the spread carriers have moved with the band edges (0.16 eV lower before), and so takes its place. No state with opposed spins and no net moment was sought.", "These further numbers aren't settled. The distortion that traps the hole costs 0.36 eV, so that its light would peak at 2.16 eV.", "At a charge of −2, where it isn't stable, the last carriers may be the band's own, which only so small a cell holds near the defect. The level (0/−1) lies inside r²SCAN's own conduction band, and would leave the gap if it moved with that edge to HSE06's. At a charge of +1 the hole is no deeper than so loose a carrier can come out too deep, so it may not be localised at all. The level (+1/0) lies so near the valence-band top that the charge +1 may not be stable. The level (0/−1) lies so near the conduction-band bottom that the charge −1 may not be stable. An electron that might trap itself beside it wasn't sought. Only the nearest neighbours are listed, so longer bonds may be left out. HSE06 often makes so wide a gap too narrow, by a few tenths of an eV or, in the widest, by over 2 eV, so levels may lie further from one edge or both than is given, and one just inside the true gap may be missed. The edges' error also passes into the formation energies of charged states, and of those with a shallow or localised carrier."]}, "run_times": {"this_property": ["Our DFT code, r²SCAN single point (26 atoms, 24 k-points): 15 s on 4 vCPUs (AMD EPYC).", "Our DFT code, HSE06 single point with band energies (26 atoms, 30 k-points, bands at 2 k-points): 3.7 min on 16 vCPUs (AMD EPYC).", "Our DFT code, r²SCAN single point with band energies (26 atoms, 42 k-points, bands at 4 k-points): 9 s on 16 vCPUs (AMD EPYC).", "Our DFT code, r²SCAN DFPT Γ-point phonons, permittivity and Born charges with their ground state (26 atoms, 36 k-points, further k-points of its own for the field's response): 2.3 min on 16 vCPUs (AMD EPYC).", "pydefect, finite-size charge corrections, 27 runs: 2 to 9 s each on 4 vCPUs, summing to 78 s.", "Our DFT code, r²SCAN relaxation of a supercell's atoms, to compare its spins, 2 runs (78 atoms, 1 k-point): 86 s (3 steps) and 4.1 min (spin-polarised, 5 steps) on 4 vCPUs (Intel Xeon).", "Our DFT code, r²SCAN single point, 6 runs (78 atoms, 1 k-point): from 23 s to 52 s (spin-polarised, charged cell) on 4 vCPUs (Intel Xeon), summing to 3.7 min.", "Our DFT code, r²SCAN single point with band energies (26 atoms, 42 k-points, bands at 13 k-points): 48 s on 4 vCPUs (Intel Xeon).", "Its runs, timed or not, include those on the perfect crystal, and any on an element, but not those behind its hull of competing phases."]}}